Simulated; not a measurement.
{"formula": "CuI", "space_group": "F-43m", "property": "the bulk modulus, at the volume where the RPA's energy is least", "method": {"name": "the RPA on the bulk modulus, starting from the crystal as relaxed in r²SCAN+rVV10", "program": "VASP 6.6.1; our DFT code", "by_quantity": ["bulk modulus: RPA"], "in_general": "Exact exchange plus correlation in the random-phase approximation (RPA), on r²SCAN's orbitals, at five volumes, without vibrations. The ground state's own method gives the curve's shape. Against measurements listed by Goldzak et al. (2022) and Levämäki et al. (2014), it missed on average by 2% for seven simple insulators, 4% for ten nonmagnetic transition metals and 7% for five soft metals. r²SCAN missed by 3, 8 and 6%. VASP gives the exchange and correlation energies, or our DFT code for a soft metal, and in a check the other repeats them. Our own scripts choose the cells, combine and extrapolate the runs, and fit the curve.", "caveats": ["The error is judged from the energies' scatter and their changes with the settings, and from the error of the volume, on which a modulus depends steeply. It leaves out the RPA's own error."]}, "notes": ["VASP calculated the energy by the RPA, with exact exchange, on r²SCAN's orbitals, at 21.89, 24.19, 26.74, 29.55 and 32.66 Å³ per atom.", "The error is judged from the energies' scatter and their changes with the settings, and from the error of the volume, on which a modulus depends steeply. It leaves out the RPA's own error. The calculations went as far as 125 k-points."], "structure": {"cell": {"a": 5.981}, "sites": [["Cu", "4a", 0, 0, 0], ["I", "4c", 0.25, 0.25, 0.25]], "relaxed_in": "r²SCAN+rVV10", "starting_structure": "a measured one from the Crystallography Open Database"}, "values": {"bulk_modulus_by_the_RPA_in_GPa": 43}, "notes_on_the_results": {"notes": ["Bulk modulus by the RPA: 43 ± 4 GPa, at zero pressure and without vibrations. That is at 27.53 Å³ per atom, where its energy is least.", "From the same cells r²SCAN+rVV10 gives 47 GPa, at its own 26.74 Å³ per atom, and 41 at the RPA's volume. The two methods' own moduli differ by no more than the error, so this doesn't settle which is the larger.", "At those volumes the RPA's energy lies 238, 70, 1, 0 and 89 meV per atom above the lowest of them, and r²SCAN+rVV10's figures are 195, 44, 0, 36 and 130.", "r²SCAN+rVV10's curve is scaled and tilted to fit the RPA's energies, which scatter about it by 10.4 meV per atom. The symmetry is kept, so nothing here tests whether the crystal is stable."], "on_the_method": {"uncertainty_of_the_calculation": {"bulk modulus": "4.0 GPa"}}}, "run_times": {"this_calculation": ["Our DFT code, r²SCAN+rVV10 relaxation in a fixed cell, 5 runs (2 atoms, 9×9×9 k-mesh, 1 step): 3 to 5 s each on 4 vCPUs, summing to 20 s."]}}